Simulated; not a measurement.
{"formula": "UCo4Sn", "space_group": "F-43m", "property": "orbital make-up of the electronic states", "method": {"name": "r²SCAN, with Löwdin's projections of the states", "program": "our DFT code", "known_error": "In our tests on 61 crystals, our DFT code and VASP agreed within 0.05 eV on a centre and 1 point on a share nine times in ten, but another choice of orbitals often changes a share by 10 to 60% of itself, and typically moves a centre by 0.1 eV, or by 0.3 for an early metal's d and 0.7 for a metal's p."}, "notes": ["Our DFT code projects the states on free atoms' orbitals, made orthogonal by Löwdin's method, and our own script averages over energy, so counts and shares are approximate.", "A shell's centre is the mean energy of the middle 80% of its filled states, over all its element's atoms, and its marks are the means around their 10% and 90% points. Its count includes its share of the bonds, so a formally empty shell has one too.", "Energies are from the Fermi level, and states are counted down to −12 eV, or −17 for U 6d, Sn 5s and Sn 5p. A shell may have gaps between its marks, so its centre is a mean and needn't be a level. Weight in a distant band can pull a mark far out, and the centre too.", "In reality the 5f states of U are much changed by spin–orbit coupling and by correlation, which are left out, so their figures are only a rough guide.", "Densities of states are of both spins, and are converged to about 5%, except beside narrow peaks and in dips. Those at the Fermi level are averaged over about 0.1 eV, so beside a steep edge they take in its tail.", "The rest of the states lies in shells that aren't named, such as most elements' outer s, or in no orbital, as between the atoms. Most metals' empty p shells aren't projected on, so their neighbours' counts and shares take in part of that weight.", "The d shell of U is wide enough to take in part of the neighbours' states, so its weight in the filled states and at the Fermi level can be too high.", "These states are calculated without spin–orbit coupling, which would split Sn 5p.", "The remaining notes are on the crystal's structure and ground state.", "r²SCAN puts the magnetic metals Cr, Fe and Co too low in energy beside many of their compounds, so one that has been made can seem unstable, most of all where that element is among its competing phases.", "A partly filled 5f shell has several states in r²SCAN, and a calculation can end in one that is up to 0.1 eV per atom above the lowest, with another gap and another ranking of the magnetic orders. In our tests, r²SCAN's volumes for metals with moments on uranium ran from 4% too small to 7% too large.", "DFT can miss strong correlation in the 5f bands of uranium, so the real states at the Fermi level may be quite different.", "r²SCAN can give a metal moments that are too large, or that the real one lacks, and can choose the wrong order."], "caution": "The crystal's structure or ground state is in some doubt; see the notes after the results.", "values": {"filled_shells": {"U 6d": {"electrons_per_atom": 3.5, "centre_eV": -3.32, "lower_mark_eV": -6.9, "upper_mark_eV": -0.9}, "U 5f": {"electrons_per_atom": 2.9, "centre_eV": -0.89, "lower_mark_eV": -2.9, "upper_mark_eV": -0.1}, "Co 3d": {"electrons_per_atom": 7.7, "centre_eV": -2.37, "lower_mark_eV": -4.1, "upper_mark_eV": -0.6}, "Sn 5s": {"electrons_per_atom": 1.2, "centre_eV": -8.08, "lower_mark_eV": -9.4, "upper_mark_eV": -3.0}, "Sn 5p": {"electrons_per_atom": 2.8, "centre_eV": -3.55, "lower_mark_eV": -5.9, "upper_mark_eV": -0.5}}, "states_at_the_fermi_level_per_eV_per_atom": 1.23, "mean_states_per_eV_per_atom_in_ranges_from_the_fermi_level": {"−1.5 to 0 eV": 1.3, "−0.3 to 0 eV": 1.5, "0 to 0.3 eV": 0.58, "0 to 1.5 eV": 1.27}, "shares_at_the_fermi_level_percent": {"Co 3d": 57, "U 5f": 36, "Sn 5p": 3, "U 6d": 2, "the rest": 2}, "states_at_the_fermi_level_per_eV_per_atom_of_its_element": {"U 6d": 0.16, "U 5f": 2.65, "Co 3d": 1.05, "Sn 5s": 0.034, "Sn 5p": 0.22}}, "structure": {"cell": {"a": 7.051}, "sites": [["U", "4a", 0, 0, 0], ["Co", "16e", 0.6255, 0.6255, 0.6255], ["Sn", "4c", 0.25, 0.25, 0.25]], "relaxed_in": "r²SCAN", "starting_structure": "a calculated one from the Materials Project"}, "ground_state": {"method": "r²SCAN", "program": "our DFT code", "energy_above_hull_meV_per_atom": 98, "magnetic_order": "ferrimagnetic"}, "notes_on_the_results": {"notes": ["Within 1.5 eV of the Fermi level the density of states, per eV and atom and averaged over about 0.1 eV, is highest (1.96) at +1.05 eV. Within 1.5 eV of the Fermi level it is lowest (0.032) at +0.30 eV.", "The remaining notes are on the crystal's structure and ground state.", "The ground state's moments on uranium are the spins alone, without the orbital moments that spin–orbit coupling brings. The real moments on uranium, and their order, may be quite different, and in many such metals they vanish."]}, "run_times": {"this_property": ["Our DFT code, r²SCAN single point with density of states (6 atoms, 9×9×9 k-mesh, 16×16×16 k-mesh for the density of states, spin-polarised): 85 s on 4 vCPUs (AMD EPYC)."]}}